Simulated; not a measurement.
{"formula": "B2O3", "space_group": "P3_121", "property": "surface energy and band edges", "of": {"face": "(0 1 -1 1)", "termination": "BO2, with O at 0.56 Å beneath it as cut"}, "method": {"name": "r²SCAN on a slab, with HSE06 for the band edges that are marked so", "program": "dft", "known_error": "In our tests on ten faces, ionisation energies were on average 0.4 eV off in HSE06 and 0.8 in r²SCAN, and up to 1.1 and 1.7 too low (MgO), and seven faces' affinities 0.3 and 0.4 eV off on average, and up to 0.9 and 1.2; the surface energy is untested."}, "notes": ["The band edges are the crystal's own, and leave out the face's states in the gap.", "The cut breaks 5.0 B–O (1.37 Å) bonds per nm², for the two new faces together.", "The slab is bare and stoichiometric. A learned potential (PET-OMat) chose its cut and starting positions, from which r²SCAN relaxed it, with its middle held. A reconstruction may have been missed.", "The remaining notes are on the crystal's structure and ground state.", "The gap in r²SCAN is typically 20 to 30% too narrow, by our tests."], "caution": "Some of these results are doubtful; see the notes after them.", "structure": {"cell": {"a": 4.346, "c": 8.398}, "sites": [["B", "6c", 0.1682, 0.3977, 0.8914], ["O", "3a", 0.8398, 0, "1/3"], ["O", "6c", 0.1431, 0.5454, 0.462]], "relaxed_in": "r²SCAN", "starting_structure": "a measured one from the Crystallography Open Database", "slab": {"atoms": 90, "thickness_A": 20.6, "surface_cell": {"a": 4.35, "b": 9.46, "gamma": 103.3}}}, "values": {"surface_energy_J_per_m2": 0.38, "ionisation_energy_eV": 8.68, "electron_affinity_eV": 1.33, "ionisation_energy_hse06_eV": 9.57, "electron_affinity_hse06_eV": 1.11, "gap_at_face_eV": 7.15, "filled_surface_states_above_valence_top_eV": 0.19, "tensile_surface_stress_averaged_over_directions_N_per_m": -0.6, "outer_atoms_move_out_from_slab_middle_A": {"O": {"least": -0.22, "greatest": 0.0}, "B": -0.43}}, "measured": ["Measured on B2O3 (phase not stated): mean surface energy 0.096 J/m² (solid)."], "ground_state": {"method": "r²SCAN", "program": "dft", "energy_above_hull_meV_per_atom": 0, "magnetic_order": "none"}, "notes_on_the_results": {"notes": ["Relaxing forms new B–O bonds of 1.38 Å in place of severed ones.", "It moves B atoms by up to 1.1 Å, so the values are of a face that has rearranged, and may no longer end as it was cut.", "The gap is wider than any in our tests, so the band edges may be off by more than in those."]}, "run_times": {"this_property": ["The learned potential PET-OMat, first guess at the structure, which DFT may not use (15 atoms): 14 s on 4 vCPUs (AMD EPYC).", "The learned potential PET-OMat, screening and relaxations of candidate slabs, 2 runs (at most 128 atoms): 5.1 min (1 face) and 18 min (13 faces) on 16 vCPUs (AMD EPYC).", "r²SCAN relaxation in a fixed cell, 2 runs (8 k-points, cell with vacuum, 7 steps): 16 s (45 atoms) and 17 s (60 atoms) on 16 vCPUs (AMD EPYC).", "r²SCAN single point, 4 runs: from 7 s (15 atoms, 105 k-points) to 53 s (60 atoms, 15 k-points, cell with vacuum) on 4 vCPUs, summing to 1.9 min.", "r²SCAN relaxation in a fixed cell, 2 runs (8 k-points, cell with vacuum, 8 steps): 38 s (90 atoms) and 39 s (75 atoms) on 16 vCPUs (AMD EPYC).", "r²SCAN single point, 6 runs: from 11 s (60 atoms, 9 k-points, cell with vacuum) to 2.2 min (75 atoms, 91 k-points, cell with vacuum) on 16 vCPUs (AMD EPYC), summing to 4.8 min.", "r²SCAN single point (45 atoms, 6 k-points, cell with vacuum): 26 s on 4 vCPUs (AMD EPYC).", "r²SCAN single point with band energies, 2 runs (15 k-points, cell with vacuum): 56 s (90 atoms, bands at 24 k-points) and 67 s (75 atoms, bands at 35 k-points) on 16 vCPUs (AMD EPYC).", "r²SCAN single point with band energies (15 atoms, 75 k-points, bands at 1 k-point): 6 s on 4 vCPUs (AMD EPYC).", "HSE06 single point with band energies (15 atoms, 75 k-points, bands at 2 k-points): 16 s on 16 vCPUs (AMD EPYC).", "HSE06 single point, 2 runs (cell with vacuum): 41 s (45 atoms, 6 k-points) and 58 s (60 atoms, 9 k-points) on 16 vCPUs (AMD EPYC).", "Together these used 9.2 vCPU-hours.", "These runs were for 2 cuts of its faces together."]}}